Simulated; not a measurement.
{"material": "amorphous As₃₈In₁₂Te₅₀", "nominal_atomic_percent": {"As": 38.0, "In": 12.0, "Te": 50.0}, "how_its_cells_were_made": "A learned potential (a NEP) cooled 6 melts of about 100 atoms (starting temperature 1200 K) at 0.7 K/ps, under 0.3 GPa, and another, PET-MAD, annealed them. VASP, in r²SCAN+rVV10 without spin, then relaxed each glass's atoms and volume at 0 K. The melts were cooled under a load, which was chosen to bring six trial glasses near their measured densities. So fast a quench leaves more disorder than a real glass has, and the composition may really crystallise or unmix.", "cell": "Number 6 of 6. One cell's values scatter about the glass's.", "atoms_in_the_cell": {"As": 38, "In": 12, "Te": 50}, "structure": {"method": "A learned potential's quench, last relaxed in r²SCAN+rVV10 by our DFT code.", "cubic_cell_side_angstrom": 14.798, "positions_angstrom": {"As": [[0.24, 6.22, 13.41], [7.4, 12.14, 3.88], [13.21, 11.24, 5.07], [12.73, 7.75, 11.8], [6.88, 9.64, 0.98], [2.81, 2.24, 13.06], [13.03, 11.07, 2.6], [10.27, 5.32, 10.27], [9.26, 3.71, 4.97], [1.08, 0.77, 6.92], [13.24, 5.36, 0.13], [12.56, 4.86, 11.11], [10.96, 13.87, 10.61], [6.16, 0.21, 14.46], [8.16, 11.28, 10.14], [2.31, 7.74, 11.01], [1.32, 5.27, 2.15], [7.82, 11.1, 7.71], [8.62, 0.53, 0.65], [6.83, 1.44, 12.4], [6.89, 12.09, 1.46], [7.26, 13.54, 10.55], [0.3, 8.5, 14.39], [2.26, 14.17, 5.1], [0.73, 10.74, 2.38], [1.28, 14.36, 10.56], [5.51, 2.33, 0.84], [8.58, 0.35, 9.18], [13.85, 11.36, 10.75], [7.86, 2.73, 1.53], [12.63, 8.59, 2.55], [1.45, 11.91, 11.05], [0.25, 8.31, 2.08], [9.21, 1.18, 13.13], [12.07, 3.85, 13.34], [7.1, 10.09, 13.33], [13.63, 11.79, 8.31], [10.62, 11.39, 10.56]], "In": [[2.94, 9.47, 13.16], [1.88, 4.07, 9.77], [5.04, 5.89, 4.06], [1.69, 4.2, 5.65], [9.1, 6.76, 2.63], [10.67, 0.14, 3.92], [3.8, 13.44, 14.08], [5.92, 14.35, 6.73], [8.33, 6.74, 6.79], [8.96, 7.17, 13.36], [12.86, 3.75, 7.5], [4.57, 7.24, 7.83]], "Te": [[12.88, 14.29, 8.73], [3.67, 0.28, 11.41], [3.19, 3.75, 3.28], [7.16, 8.3, 8.73], [4.51, 0.5, 4.42], [2.06, 13.5, 8.21], [10.61, 1.89, 6.26], [3.7, 9.18, 1.14], [2.53, 5.82, 14.65], [10.96, 6.01, 7.76], [8.84, 13.39, 12.74], [7.88, 1.66, 3.91], [14.03, 3.1, 5.1], [5.3, 11.87, 7.9], [6.04, 3.72, 13.46], [1.72, 6.81, 6.61], [6.3, 7.67, 12.71], [12.6, 7.94, 5.07], [0.96, 10.61, 4.99], [2.99, 2.52, 7.58], [5.03, 11.36, 12.34], [8.79, 13.62, 7.03], [6.79, 9.69, 4.5], [4.26, 11.84, 1.85], [0.63, 14.63, 3.06], [4.11, 5.68, 10.46], [9.55, 8.54, 4.86], [10.83, 4.53, 3.05], [3.2, 9.39, 9.19], [11.41, 1.27, 1.36], [11.3, 10.63, 8.15], [1.27, 11.88, 13.65], [12.74, 9.49, 13.71], [10.23, 8.01, 10.91], [9.57, 4.47, 13.74], [6.07, 4.98, 6.52], [12.07, 2.54, 9.92], [10.0, 12.21, 3.46], [6.44, 1.7, 8.46], [9.51, 8.96, 0.74], [14.39, 8.89, 10.05], [0.56, 2.71, 11.83], [12.08, 13.57, 0.13], [6.53, 6.09, 1.76], [3.76, 8.2, 4.95], [14.67, 5.71, 8.7], [12.9, 14.26, 12.41], [1.96, 0.69, 0.22], [13.45, 13.95, 4.97], [14.57, 3.36, 1.22]]}}, "density": {"method": "The volume that VASP's r²SCAN+rVV10 gave after the learned potential's quench.", "known_error": "It was about 4% under the measured density in 32 chalcogenide glasses and films.", "g_per_cm3": 5.43}, "thermal_conductivity": {"method": "Calculated by the harmonic theory of Allen and Feldman, in r²SCAN+rVV10 without spin, by our plane-wave PAW DFT code. That relaxed the cell's atoms again at its volume, to 0.003 eV/Å, and found its force constants by perturbation theory, at 300 eV and Γ. They were interpolated to 4×4×4 wavevectors, with the long-ranged forces of the Born charges. A mode's diffusivity sums its couplings to the others by the heat flux, and we gave that sum's delta function a Gaussian's standard deviation of 0.32 meV, which is four spacings of the lower half of the modes. The modes have Bose–Einstein statistics, and the structure is frozen at every temperature. Anharmonicity, the long free paths of sound waves, any electrons' heat and a film's interfaces are left out.", "known_error": "It usually reads low, and it failed its check on changes. For about 35 chalcogenide glasses and films at room temperature, it gave a median of about 0.75 of the measured value, and 0.6 to 1.15 for eight in ten. Most bulk selenides read about 0.7, as did Ge₂Sb₂Te₅, the best-measured film, while one laboratory's films and two Te-rich glasses mostly read high. It followed the changes among bulk Ge–Ga–Se glasses, but among like tellurides it did worse than assuming none. Other temperatures are unchecked, and many such glasses soften or crystallise below 600 K.", "at_300_k_w_per_m_k": 0.133, "along_x_y_and_z_at_300_k_w_per_m_k": [0.145, 0.123, 0.131], "by_temperature_w_per_m_k": {"100 K": 0.125, "150 K": 0.13, "200 K": 0.132, "250 K": 0.132, "300 K": 0.133, "400 K": 0.134, "500 K": 0.134, "600 K": 0.134}}, "dielectric_response": {"method": "Perturbation theory in r²SCAN+rVV10 by our DFT code, on one shifted k-point, with the ions' part from the harmonic modes at Γ. One soft mode can dominate that part in a cell.", "known_error": "These weren't checked against measurements, and defect levels in a quenched cell's gap can inflate them. In 99 chalcogenide cells the electronic constant was a median 6% above that of a method in VASP, and the static one 9%. In this cell, the program warned that the k-points may be too few for this response.", "electronic_dielectric_constant": 14.1, "static_dielectric_constant": 23.1, "mean_born_charges_e": {"As": 0.7, "In": 3.15, "Te": -1.29}}, "run_times": ["r²SCAN+rVV10 relaxation, perturbation theory with a field and Allen–Feldman sums in our DFT code (100 atoms): 2,824 s on 16 vCPUs (AMD EPYC)."]}